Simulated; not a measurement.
{"formula": "MgPt7Bi2P2", "space_group": "I4/mmm", "property": "electric field gradients and quadrupole couplings", "method": {"name": "r²SCAN", "program": "dft", "known_error": "In our tests on 74 crystals, 83 quadrupole couplings of various elements lay typically 10% from the measured ones, and within 25% four times in five, though small ones can be far off."}, "notes": ["The gradients are for atoms at rest. Vzz is the tensor's principal value of largest size. A coupling is the size of eQVzz/h, for the isotope's tabulated quadrupole moment Q (Stone, IAEA, INDC(NDS)-0833, 2021, and for Bi arXiv:2503.19488). A site's number counts its element's sites in the structure's order. The gradients are calculated with harder PAW data than usual, which can change the gradients at elements other than Bi by about a tenth.", "Spin–orbit coupling is left out, which can move the gradients at and beside Pt and Bi. In our tests it moved some heavy elements' by next to nothing, and Bi's in Bi₂Se₃ by over half."], "caution": "Some of these results are doubtful; see the notes after them.", "values": {"sites": {"Mg": {"Vzz_1e21_V_per_m2": 0.0}, "Pt1": {"Vzz_1e21_V_per_m2": null}, "Pt2": {"Vzz_1e21_V_per_m2": null}, "Pt3": {"Vzz_1e21_V_per_m2": null}, "Bi": {"Vzz_1e21_V_per_m2": -16.8, "asymmetry": 0.0, "Vzz_axis": "along c (towards a neighbouring Pt)", "isotope": "209Bi", "quadrupole_coupling_size_MHz": 171, "highest_NQR_line_MHz": 28.6}, "P": {"Vzz_1e21_V_per_m2": -2.02, "asymmetry": 0.0}}}, "structure": {"cell": {"a": 3.941, "c": 29.093}, "sites": [["Mg", "2a", 0, 0, 0], ["Pt", "2b", 0, 0, 0.5], ["Pt", "4e", 0, 0, 0.3074], ["Pt", "8g", 0, 0.5, 0.0703], ["Bi", "4e", 0, 0, 0.2094], ["P", "4e", 0, 0, 0.3862]], "relaxed_in": "r²SCAN", "starting_structure": "a calculated one from the Alexandria database"}, "ground_state": {"method": "r²SCAN", "program": "dft", "energy_above_hull_meV_per_atom": 0, "magnetic_order": "none"}, "notes_on_the_results": {"notes": ["In 10²¹ V/m², Vzz comes out as −18.9 (asymmetry 0.00) at Pt1, −32.7 (asymmetry 0.00) at Pt2 and −11.2 (asymmetry 0.66) at Pt3. That isn't given as a value, since it's what is left of large parts that cancel, on which our codes have disagreed.", "At Bi, a coarser mesh of k-points changes the gradient by 10%.", "By Löwdin's projections, Bi's p orbital along the axis of Vzz holds 1.05 electrons, and the two across it 1.00 each on average. These counts move charge from anions to cations, so they compare only between sites with like neighbours, and to about 0.03 electron. In our tests an imbalance of under 0.2 electron followed the gradient poorly.", "At Mg, Vzz is under 0.005 in size, and is counted as zero.", "At P, a coarser mesh of k-points may change the gradient by up to a quarter, or by 0.04 × 10²¹ V/m² where it is small."]}, "run_times": {"this_property": ["r²SCAN single point with electric field gradients (12 atoms, 1,024 k-points, 800 eV cutoff): 34 s on 16 vCPUs (AMD EPYC).", "r²SCAN single point with electric field gradients (12 atoms, 400 k-points, 800 eV cutoff): 52 s on 4 vCPUs (AMD EPYC).", "r²SCAN single point (12 atoms, 400 k-points): 32 s on 4 vCPUs (AMD EPYC).", "Together these used 15 vCPU-minutes."]}}